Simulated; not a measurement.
{"formula": "Tm2Ti2O7", "space_group": "Fd-3m", "property": "point defect", "of": {"defect": "Zr on Tm's site"}, "method": {"name": "r²SCAN supercell at one k-point, searched from several starting structures in PBEsol, corrected for its size, and set against HSE06's band edges", "program": "VASP 6.6.1, with our DFT code for the band edges and the permittivity, and pydefect 0.10.1 for the correction"}, "notes": ["Aligned by the mean electrostatic potential, HSE06's valence-band top lies 0.69 eV below r²SCAN's, and its conduction-band bottom 0.55 eV above r²SCAN's, whose gap is 3.17 eV with the supercell's settings. The 4f electrons of Tm are held in the core, so any band edge, level or trapping that they would bring is left out. Unless it is said below, a deep level stays put while those edges move, so its depth changes by that edge's shift.", "Where Zr has a partly filled d or f shell, its levels are less sure, since r²SCAN misplaces such a shell.", "Only the nearest neighbours are listed, so longer bonds may be left out. In such a compound of Ti, HSE06's gap may be too wide as well as too narrow, and the levels' depths err with it. The edges' error also passes into the formation energies of charged states, and of those with a shallow or localised carrier.", "The remaining notes are on the crystal's structure and ground state.", "A real form can lie above another if it is made at high pressure or temperature. DFT can also misrank two forms, as r²SCAN puts rutile above anatase, and hcp Co above bcc.", "Tm is calculated as trivalent, with its 4f electrons held in the core, so their moment and levels are left out. Its PAW file is pslibrary's, regenerated with an added f projector that was set by agreement with VASP.", "Tm's empty 4f level may really lie below the conduction band, and narrow the gap.", "The gap in r²SCAN is usually too narrow, unless a real 4f level lies inside it."], "caution": "Some of these results are doubtful; see the notes after them.", "values": {"host_band_gap_eV": 4.41, "stable_charges": [1, -1], "transition_levels": [{"charges": "+1/-1", "above_valence_band_eV": 3.62, "below_conduction_band_eV": 0.79}], "formation_energy_with_fermi_level_at_valence_band_top_eV": {"+1": -2.69, "-1": 4.55}, "formation_energy_with_fermi_level_in_mid_gap_eV": -0.49, "growth_for_these_energies": {"favours_the_defect": "most", "chemical_potentials_from_elements_at_0_K_eV": {"Zr": -4.42, "Tm": -5.1}, "in_equilibrium_with": ["solid ZrO₂ from the Materials Project", "solid Tm₃Ti₄O₁₂ (structure by analogy)"]}}, "structure": {"origin_choice": 2, "cell": {"a": 9.996}, "sites": [["Tm", "16c", 0, 0, 0], ["Ti", "16d", 0.5, 0.5, 0.5], ["O", "8a", 0.125, 0.125, 0.125], ["O", "48f", 0.4176, 0.125, 0.125]], "relaxed_in": "r²SCAN", "starting_structure": "a calculated one from the Materials Project"}, "ground_state": {"method": "r²SCAN", "program": "our DFT code", "energy_above_hull_meV_per_atom": 16, "magnetic_order_without_4f_moments": "none"}, "notes_on_the_results": {"notes": ["Charges from +1 to −1 were calculated, in a supercell of 88 atoms whose images lie 10.0 Å apart. There, at one mean-value k-point, away from Γ, VASP relaxed twelve defect structures with PBEsol, and then, with r²SCAN, the best at each charge that the defect held. A relaxation stops, often at its first step in the second functional, once it is predicted to gain under 4 meV more in the first or 8 meV in the second, and that gain is counted. One that runs out of steps may have up to 50 meV left. The size correction (after Kumagai and Oba) uses a static permittivity of over 200.", "The level (+1/−1) takes more than one electron at once (negative U), and there the charge 0 lies 0.13 eV higher with its electron self-trapped (and its self-interaction taken out).", "At a charge of +1, it has 6 O at 2.08 to 2.25 Å, where Tm had 8 O at 2.16 to 2.43 Å (of which 2 O are now 3.01 to 3.15 Å away), and lies 0.5 Å off the site. At a charge of −1, it has 6 O at 2.07 to 2.19 Å, where Tm had 8 O at 2.16 to 2.43 Å (of which 2 O are now 3.06 Å away), and lies 0.4 Å off the site.", "The following capture's numbers are only for information, and aren't settled, since one of its two states is never stable. At a charge of 0 the defect can capture a hole from the valence-band top, which frees 3.76 eV. The atoms then move, by 3.9 amu^½ Å in mass-weighted distance, and give 0.90 eV to phonons, so the emission peaks at 2.86 eV. Of that relaxation, 0.33 eV is the correction for the cell's size, mostly for the ions' polarisation beyond it. The motion and its forces are only those within the cell. By the forces that set off that motion, the phonons' mean energy is 73 meV, and so the Huang–Rhys factor is 12. That makes the band 0.60 eV wide at half its height in the cold, and 0.64 eV at 300 K. The two states' parabolas cross 2.3 eV up, which is the classical barrier to capture without light. Any error in HSE06's gap passes into these energies. This capture is at the level (+1/0), 3.76 eV above the valence-band top and 0.65 eV below the conduction-band bottom. That isn't among the levels above, since the state at a charge of 0 misses being stable by 0.13 eV where it comes nearest. In that state the electron traps itself. 80% of its orbital is on one Ti. The Ti's 6 bonds to O, of 1.88 to 2.05 Å, lengthen by between 0.02 and 0.13 Å.", "With the Fermi level at the valence-band top, the formation energy is 1.06 eV at a charge of 0. By these runs that charge is never stable.", "O₂ is taken as no richer than at 1000 K and 1 bar, and all else is at 0 K. With the Fermi level less than 2.69 eV above the valence-band top its energy is below zero, so it would form until it had pushed the Fermi level back.", "The remaining notes are on the crystal's structure and ground state.", "The crystal lies 16 meV per atom above another structure of this formula, one from the Materials Project in space group P2_1."], "on_the_method": {"known_error": "Twenty donors' levels were 0.15 eV from measured ones on average, but the seven deeper than 0.1 eV were 0.4 off and the worst 1.4; formation energies were 0.5 eV off for Schottky and Frenkel pairs, nearly all in halides, and a like calculation of neutral oxygen vacancies was 0.8 eV off."}}, "run_times": {"this_property": ["Our DFT code, r²SCAN single point (22 atoms, 4×4×4 k-mesh): 8 s on 4 vCPUs (AMD EPYC).", "Our DFT code, HSE06 single point with band energies (22 atoms, 3×3×3 k-mesh, bands at 1 k-point): 32 s on 16 vCPUs (AMD EPYC).", "Our DFT code, r²SCAN single point with band energies (22 atoms, 4×4×4 k-mesh, bands at 4 k-points): 5 s on 4 vCPUs (AMD EPYC).", "Our DFT code, r²SCAN DFPT Γ-point phonons, permittivity and Born charges with their ground state (22 atoms, 4×4×4 k-mesh, 6×6×6 k-mesh for the field's response in a reduced basis): 6.0 min on 16 vCPUs (AMD EPYC).", "pydefect, finite-size charge corrections, 22 runs: 2 to 6 s each on 4 vCPUs, summing to 66 s.", "Its runs, timed or not, include those on the perfect crystal, and any on an element, but not those behind its hull of competing phases."]}}